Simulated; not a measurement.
{"formula": "LiTlHPO3", "space_group": "C2", "property": "point defect", "of": {"defect": "Li vacancy"}, "method": {"name": "r²SCAN+rVV10 supercell at one k-point, searched from several starting structures in PBEsol, corrected for its size, and set against HSE06's band edges", "program": "VASP 6.6.1, with our DFT code for the band edges and the permittivity, and pydefect 0.10.1 for the correction", "known_error": "This sort of defect wasn't checked systematically, but donors' levels deeper than 0.1 eV were 0.4 eV from measured ones on average, and anion vacancies' 0.6 eV, and localised holes were up to 0.8 eV too deep; formation energies were 0.5 eV off for Schottky and Frenkel pairs, nearly all in halides, and a like calculation of neutral oxygen vacancies was 0.8 eV off."}, "notes": ["Charges from +3 to −3 were calculated, in a supercell of 84 atoms whose images lie 10.6 Å apart. There, at one mean-value k-point, away from Γ, VASP relaxed 22 defect structures with PBEsol, and then, with r²SCAN+rVV10, the best at each charge that the defect held. A relaxation stops, often at its first step in the second functional, once it is predicted to gain under 4 meV more in the first or 8 meV in the second, and that gain is counted. One that runs out of steps may have up to 50 meV left. The size correction (after Kumagai and Oba) uses a static permittivity of 9.6 to 13.7 by axis.", "The remaining notes are on the crystal's structure and ground state.", "The gap in r²SCAN+rVV10 is typically 20 to 30% too narrow, by our tests.", "With spin–orbit coupling a gap in r²SCAN+rVV10 is usually too narrow, so it needn't be nearer the real one than the gap without."], "caution": "Some of these results are doubtful; see the notes after them.", "values": {"host_band_gap_eV": 5.14, "stable_charges": [0, -1, -2], "further_charges_may_be_stable": true, "transition_levels": [{"charges": "0/-1", "above_valence_band_eV": 1.43, "below_conduction_band_eV": 3.71, "kind": "hole localised at the defect"}, {"charges": "-1/-2", "above_valence_band_eV": 4.89, "below_conduction_band_eV": 0.24}], "formation_energy_with_fermi_level_at_valence_band_top_eV": {"0": 2.09, "-1": 3.53, "-2": 8.42}, "formation_energy_with_fermi_level_in_mid_gap_eV": 0.96, "growth_for_these_energies": {"chemical_potentials_from_elements_at_0_K_eV": {"Li": -2.5}, "in_equilibrium_with": ["solid PH₃ from our own calculations", "solid Li₃PO₄ from the Materials Project", "solid Tl₃PO₄ from the Materials Project", "solid TlH₂PO₄ from the Materials Project", "solid TlP₂ (structure by analogy)"]}, "unpaired_electrons": {"0": 1, "-1": 0, "-2": 1}, "capture_of_a_carrier": {"charge_before": 0, "captures": "electron", "zero_phonon_line_eV": 3.71, "relaxation_energy_eV": 1.37, "mean_phonon_energy_meV": 53, "huang_rhys_factor": null, "classical_barrier_to_nonradiative_capture_eV": 0.99, "emission_peak_if_radiative_eV": 2.33, "emission_width_at_300_K_eV": 0.72}}, "structure": {"cell": {"a": 14.194, "b": 5.006, "c": 5.317, "beta": 90.73}, "sites": [["Li", "4c", 0.2483, 0, 0.1843], ["Tl", "4c", 0.0891, 0.0319, 0.7497], ["H", "4c", 0.0568, 0.6013, 0.2177], ["P", "4c", 0.1429, 0.4919, 0.3083], ["O", "4c", 0.1362, 0.1904, 0.268], ["O", "4c", 0.1494, 0.5633, 0.5871], ["O", "4c", 0.2202, 0.6218, 0.1512]], "relaxed_in": "r²SCAN+rVV10", "starting_structure": "a measured one from the Crystallography Open Database"}, "ground_state": {"method": "r²SCAN+rVV10", "program": "our DFT code", "energy_above_hull_meV_per_atom": 1, "magnetic_order": "none"}, "notes_on_the_results": {"notes": ["Aligned by the mean electrostatic potential, HSE06's valence-band top lies 0.41 eV below r²SCAN+rVV10's, and its conduction-band bottom 0.25 eV above r²SCAN+rVV10's, whose gap is 4.47 eV with the supercell's settings. These values leave out spin–orbit coupling, which narrows the ground state's gap by 0.39 eV. Unless it is said below, a deep level stays put while those edges move, so its depth changes by that edge's shift.", "At the level (0/−1) the hole is localised on a single Tl (one with 3 O neighbours). Its energy is taken from the orbital that it empties, in the distorted cell with that orbital filled, since r²SCAN would spread it out, and moves with the valence-band top from r²SCAN to HSE06. It isn't known whether the defect can turn positive, since no starting structure put a second hole into the first one's distortion.", "At a charge of −1, its 4 nearest O (at first 1.91 to 1.94 Å away) move by 0.1 to 0.5 Å outwards. At a charge of −2, with one unpaired electron and 69% of the atoms' spin on two Tl, its 4 nearest O (at first 1.91 to 1.94 Å away) move by up to 0.5 Å outwards. At a charge of 0 the defect has the localised hole. 49% of its orbital is on one Tl, with 31% in all on three O nearby. The Tl's 3 bonds to O, of 2.56 to 2.73 Å, shorten by between 0.23 and 0.35 Å. The Tl moves 0.44 Å relative to those neighbours.", "At a charge of −3 it or the atoms near it can rearrange, but the best such structure that was found misses being stable by 0.66 eV where it comes nearest: its 4 nearest O (at first 1.91 to 1.94 Å away) move by up to 0.6 Å outwards.", "By these energies the crystal can't form from H₂ and O₂ at 1000 K and 1 bar (−0.71 eV for H and −1.10 eV for O), so the growth that needs the least of those gases is taken, whether or not it is the best.", "At a charge of 0 the defect can capture an electron from the conduction-band bottom, which frees 3.71 eV. The atoms then move, by 8.2 amu^½ Å in mass-weighted distance, and give 1.37 eV to phonons, so the emission peaks at 2.33 eV. Of that relaxation, 0.36 eV is the correction for the cell's size, mostly for the ions' polarisation beyond it. The motion and its forces are only those within the cell. By the forces that set off that motion, the phonons' mean energy is 53 meV, and so the Huang–Rhys factor is 26. That makes the band 0.63 eV wide at half its height in the cold, and 0.72 eV at 300 K. The two states' parabolas cross 0.99 eV up, which is the classical barrier to capture without light. Any error in HSE06's gap passes into these energies. Stiff modes rule the phonons' mean energy, and far softer ones the atoms' motion, so that Huang–Rhys factor can't be trusted. The electron is taken from its band's edge, though by this method it first traps itself in this crystal, by 0.86 eV, which would lower the zero-phonon line by as much. In our tests in GaN, this method's emission peaks were 0.15 to 0.9 eV too low.", "At a charge of +1, r²SCAN+rVV10's own state would be stable. It is left out, since this method can't put a further hole's energy on the same footing as the trapped first one's, so the defect may well turn positive. That near the conduction-band bottom, and at so high a charge, (−1/−2) may not lie in the gap at all, given the error of the correction for the cell's size.", "These further numbers aren't settled. States at a charge of +3 and +1 aren't counted, since this method can't put a further, loosely held hole on the same footing as the trapped first one. If they are counted, then by r²SCAN+rVV10's own states, at +3, +2, +1, 0, −1, −2 and −3, without the trapped one, (+3/+1) lies 0.28 eV above the valence-band top, and (+1/−1) lies 1.02 eV above the valence-band top.", "By this method a hole also traps itself in the perfect crystal, by 0.78 eV, so no more than the rest of its depth binds it to the defect.", "These numbers aren't settled, and are only for information. With the Fermi level at the valence-band top, the formation energy came out at 14.22 eV at a charge of −3.", "With the Fermi level less than 1.61 eV below the conduction-band bottom its energy is below zero, so it would form until it had pushed the Fermi level back.", "The level (−1/−2) lies inside r²SCAN's own conduction band, and would leave the gap if it moved with that edge to HSE06's. By this method, the last electron at a charge of −2 is bound hardly more deeply, if at all, than one that traps itself in the perfect crystal, which gains 0.86 eV with its self-interaction avoided. So it may belong or pass to the host, and that charge may not be stable. In such a compound of Tl, HSE06's gap may be too wide as well as too narrow, and the levels' depths err with it. The edges' error also passes into the formation energies of charged states, and of those with a shallow or localised carrier."]}, "run_times": {"this_property": ["Our DFT code, r²SCAN single point, 2 runs (14 atoms): 11 s (60 k-points) and 19 s (192 k-points) on 4 vCPUs (AMD EPYC).", "Our DFT code, r²SCAN single point with band energies, 2 runs (14 atoms, 60 k-points): 8 s (bands at 68 k-points) and 11 s (bands at 110 k-points) on 16 vCPUs (AMD EPYC).", "Our DFT code, HSE06 single point with band energies (14 atoms, 36 k-points, bands at 7 k-points): 58 s on 16 vCPUs (Intel Xeon).", "Our DFT code, r²SCAN single point with band energies (14 atoms, 100 k-points, bands at 4 k-points): 15 s on 4 vCPUs (Intel Xeon).", "Our DFT code, r²SCAN DFPT Γ-point phonons, permittivity and Born charges with their ground state (14 atoms, 60 k-points, further k-points of its own for the field's response): 39 s on 16 vCPUs (Intel Xeon).", "pydefect, finite-size charge corrections, 36 runs: 1 to 4 s each on 4 vCPUs, summing to 85 s.", "Its runs, timed or not, include those on the perfect crystal, and any on an element, but not those behind its hull of competing phases."]}}